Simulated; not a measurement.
{"formula": "Y4ZnTe3", "space_group": "Cmmm", "property": "plasma frequency and Fermi velocity", "method": {"name": "r²SCAN+rVV10", "program": "The DFT code and BoltzTraP2 26.3.1", "known_error": "In our tests on 28 metals, its plasma frequencies missed the measured ones by 13% in the median and were mostly too high, most of all in the magnets Fe and FeSn, at 1.7 and 2.6 times the measured."}, "notes": ["BoltzTraP2 interpolated the bands from 161 irreducible k-points. The sums over the Fermi surface are at 300 K, without spin–orbit coupling. The plasma frequency is Drude's, unscreened. All electrons are taken to have one mean free path λ, which isn't calculated. Correlations that make electrons heavier are left out."], "structure": {"cell": {"a": 8.854, "b": 12.197, "c": 4.176}, "sites": [["Y", "4g", 0.2705, 0, 0], ["Y", "4j", 0, 0.2645, 0.5], ["Zn", "2c", 0.5, 0, 0.5], ["Te", "2d", 0, 0, 0.5], ["Te", "4e", 0.25, 0.25, 0]], "relaxed_in": "r²SCAN+rVV10", "starting_structure": "a calculated one from the Alexandria database"}, "values": {"plasma_frequency_eV": 2.45, "rms_fermi_velocity_1e5_m_per_s": 4.48, "resistivity_times_mean_free_path_1e-16_ohm_m2": 39.3, "lowest_plasma_frequency_eV": 2.19, "highest_plasma_frequency_eV": 2.7, "resistivity_times_mean_free_path_along_best_axis_1e-16_ohm_m2": 34.5, "resistivity_times_mean_free_path_along_worst_axis_1e-16_ohm_m2": 46.1}, "ground_state": {"method": "r²SCAN+rVV10", "program": "dft", "energy_above_hull_meV_per_atom": 27, "magnetic_order": "none"}, "notes_on_the_results": {"notes": ["The plasma frequency is 2.70 eV along a, 2.42 along b and 2.19 along c, with a root mean square of 2.45. On their own k-mesh, these sums have 0.32 states per eV and atom at the Fermi level.", "The resistivity times λ is 34.5 × 10⁻¹⁶ Ω m² along a, 39.1 along b and 46.1 along c, with a harmonic mean of 39.3."]}, "run_times": {"this_property": ["r²SCAN+rVV10 single point with band energies, 3 runs (8 atoms, 224 k-points): from 7 s (bands at 65 k-points) to 11 s (bands at 320 k-points) on 16 vCPUs (AMD EPYC), summing to 26 s.", "BoltzTraP2, band interpolation and Boltzmann transport, 2 runs (8 atoms, 5 bands): 3 s (65 irreducible k-points) and 3 s (161 irreducible k-points) on 4 vCPUs (AMD EPYC).", "Together these used 7.3 vCPU-minutes."]}}